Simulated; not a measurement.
{"formula": "RbSr2Ta3O10", "space_group": "P4/mmm", "property": "effective masses", "method": {"name": "r²SCAN without spin–orbit coupling or phonons, as the bare bands' conductivity masses, averaged over each edge's carriers at 300 K", "program": "The DFT code and BoltzTraP2 26.3.1", "known_error": "We have no test on bands as narrow as its holes', whose masses depend strongly on the functional, and whose real carriers often hop as small polarons, while in our tests the electrons' masses of 12 semiconductors were 8% off HSE06's."}, "notes": ["A carrier's mass is the harmonic mean over directions.", "The distance to the next band is the least at one k-point, among the states within 0.1 eV of the edge.", "Values are capped at 50 mₑ. A heavier mass is only rough, and the interpolation's noise can make it far too light.", "The remaining notes are on the crystal's structure and ground state.", "The gap in r²SCAN is typically 20 to 30% too narrow, by our tests."], "structure": {"cell": {"a": 3.925, "c": 15.313}, "sites": [["Rb", "1a", 0, 0, 0], ["Sr", "2g", 0, 0, 0.3539], ["Ta", "1d", 0.5, 0.5, 0.5], ["Ta", "2h", 0.5, 0.5, 0.2145], ["O", "2e", 0, 0.5, 0.5], ["O", "2h", 0.5, 0.5, 0.0989], ["O", "2h", 0.5, 0.5, 0.3722], ["O", "4i", 0, 0.5, 0.2415]], "relaxed_in": "r²SCAN", "starting_structure": "a calculated one, made by putting other elements into a structure from the Materials Project or the Crystallography Open Database and relaxing it with the learned potential PET-OMat"}, "values": {"electron_mass_mₑ": 0.44, "electron_masses_by_direction_mₑ": {"in the ab plane": 0.3, "along c": "over 50"}, "electron_density_of_states_mass_mₑ": 0.88, "effective_density_of_conduction_states_at_300_K_per_cm3": 2.1e+19, "conduction_bottom_at": "Γ", "distance_to_the_next_conduction_band_eV": 0.7, "hole_mass_mₑ": 3.5, "hole_masses_by_direction_mₑ": {"in the ab plane": 2.4, "along c": 32}, "hole_density_of_states_mass_mₑ": 8.9, "effective_density_of_valence_states_at_300_K_per_cm3": 6.6e+20, "valence_top_at": "A", "distance_to_the_next_valence_band_eV": 0.0}, "ground_state": {"method": "r²SCAN", "program": "dft", "energy_above_hull_meV_per_atom": 7, "magnetic_order": "none"}, "notes_on_the_results": {"notes": ["Electrons, whose edge lies at Γ: 0.30 mₑ in the ab plane and over 93000 along c, with a harmonic mean of 0.44. Their density-of-states mass, with all bands and valleys, is 0.88 mₑ. At the edge's own wavevector, the next band lies 0.72 eV higher. Among the states within 0.1 eV of the edge, that vertical distance falls to about 0.70 eV.", "Two bands meet at the valence top, to within 5 meV."]}, "run_times": {"this_property": ["r²SCAN single point with band energies, 2 runs (16 atoms, 36 k-points): 8 s (bands at 2 k-points) and 12 s (bands at 40 k-points) on 4 vCPUs (AMD EPYC).", "r²SCAN single point with band energies, 5 runs (16 atoms, 36 k-points): from 8 s (bands at 93 k-points) to 20 s (bands at 320 k-points) on 16 vCPUs (AMD EPYC), summing to 72 s.", "BoltzTraP2, band interpolation and Boltzmann transport (16 atoms, 8 bands, 526 irreducible k-points): 16 s on 4 vCPUs (AMD EPYC).", "Together these used 22 vCPU-minutes."]}}